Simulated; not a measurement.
{"formula": "VNi3Zn2", "space_group": "P4/mmm", "property": "electric field gradients and quadrupole couplings", "method": {"name": "r²SCAN", "program": "our DFT code", "known_error": "In our tests on 74 crystals, 83 quadrupole couplings of various elements lay typically 10% from the measured ones, and within 25% four times in five, though small ones can be far off."}, "notes": ["The gradients are for atoms at rest. Vzz is the tensor's principal value of largest size. A coupling is the size of eQVzz/h, for the isotope's tabulated quadrupole moment Q (Stone, IAEA, INDC(NDS)-0833, 2021). A site's number counts its element's sites in the structure's order."], "caution": "Some of these results are doubtful; see the notes after them.", "values": {"sites": {"V": {"Vzz_1e21_V_per_m2": 0.98, "asymmetry": 0.0, "Vzz_axis": "along c", "isotope": "51V", "quadrupole_coupling_size_MHz": 1.23, "highest_NQR_line_MHz": 0.264}, "Ni1": {"Vzz_1e21_V_per_m2": 2.35, "asymmetry": 0.0, "isotope": "61Ni", "quadrupole_coupling_size_MHz": 9.19, "highest_NQR_line_MHz": 4.59}, "Ni2": {"Vzz_1e21_V_per_m2": 0.2, "asymmetry": 0.0, "isotope": "61Ni", "quadrupole_coupling_size_MHz": 0.776, "highest_NQR_line_MHz": 0.388}, "Zn": {"Vzz_1e21_V_per_m2": -1.36, "asymmetry": 0.0, "isotope": "67Zn", "quadrupole_coupling_size_MHz": 4.02, "highest_NQR_line_MHz": 1.21}}}, "structure": {"cell": {"a": 2.59, "c": 10.359}, "sites": [["V", "1a", 0, 0, 0], ["Ni", "1d", 0.5, 0.5, 0.5], ["Ni", "2h", 0.5, 0.5, 0.1685], ["Zn", "2g", 0, 0, 0.3363]], "relaxed_in": "r²SCAN", "starting_structure": "a calculated one from the Alexandria database"}, "ground_state": {"method": "r²SCAN", "program": "our DFT code", "energy_above_hull_meV_per_atom": 12, "magnetic_order": "none"}, "notes_on_the_results": {"notes": ["By Löwdin's projections, V's d orbitals hold 4.01 electrons, and dxy + dx²−y² − (dxz + dyz)/2 − dz² is +0.25, with z along the axis of Vzz. These counts move charge from anions to cations, so they compare only between sites with like neighbours, and to about 0.03 electron. A positive imbalance makes Vzz more positive, but uneven p orbitals, which aren't counted, often outweigh it.", "The gradient at Ni1 and Ni2 is less sure than the known error says. In our repeats of gradients over 0.3 × 10²¹ V/m² that passed our other checks, our DFT code's and VASP's sizes differed by over a quarter at 17 of 48 sites of Ni and 12 of 44 of Ir, against 4% of all others.", "At Ni1, Ni2 and Zn, a coarser mesh of k-points may change the gradient by up to a quarter, or by 0.04 × 10²¹ V/m² where it is small."]}, "run_times": {"this_property": ["Our DFT code, r²SCAN single point with electric field gradients (6 atoms, 5,760 k-points): 15 s on 16 vCPUs (AMD EPYC).", "Our DFT code, r²SCAN single point with electric field gradients (6 atoms, 2,592 k-points): 24 s on 4 vCPUs (AMD EPYC).", "Our DFT code, r²SCAN single point (6 atoms, 1,200 k-points): 18 s on 4 vCPUs (AMD EPYC).", "Together these used 6.8 vCPU-minutes."]}}